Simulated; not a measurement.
{"material": "amorphous Si₁O₁.₄₅N₀.₃₆ on Si", "family": "amorphous insulators on silicon, germanium and other cubic channels", "design": {"channel": "Si", "host": "Si", "guest": null, "share": 0.3, "nitrogen": 0.2}, "what": "one periodic stack of amorphous Si₁O₁.₄₅N₀.₃₆ and Si(001), with two interfaces", "formula": "N20O80Si135", "method": "A stack is periodic, with two abrupt interfaces on Si(001), and has no native oxide, interlayer, hydrogen or fixed charge. The insulator has just enough extra anions to take the electrons of the faces' cut bonds. The insulator was melted and quenched between the faces by the learned potential PET-MAD, with every mass set to 25 u, under restraints that keep the channel whole, its back bonds free of anions, the anions apart and the film unpolarised. Then r²SCAN relaxed it for up to about eight steps at one k-point, with the channel's inner planes held, and lined up the two sides by the potentials at their atoms. The insulator's edges are medians over 6 cells of the glass alone, which PET-MAD quenched and r²SCAN relaxed. They are from PBE0 with 1/ε∞ of exact exchange, in one snapshot of PET-MAD's zero-point and 300 K vibrations. The channel's edges are HSE06's at r²SCAN's lattice, with the valence edge raised as spin–orbit coupling raises r²SCAN's. The code is our DFT code, but for the channel's lattice and spin–orbit shift and the glass's ε∞, which are VASP's.", "check_against_measurements": {"summary": "This method failed its check, against internal photoemission from one group on 12 channels and photoemission from seven groups on silicon. Between channels, a change in the insulator's conduction edge over the channel's valence edge was 0.68 eV off (root mean square), where 0.5 was allowed and predicting no change gives 0.70. A change of insulator was 0.69 eV off for electrons, against 0.64, and 0.87 for holes, against 0.92. Without silica, both were about twice as far off as predicting no change. Against internal photoemission, the conduction edges of insulators other than silica lay 0.5 eV too low on silicon, on average, and 0.5 eV too high on germanium. Barriers for holes were 0.7 eV too high on average, and Al₂O₃'s and HfO₂'s on silicon 0.9 to 2.3 eV too high. Nine of the alloy channels weren't compared, SiGe among them. The channel's gap, which the barrier for electrons subtracts, is unchecked, as are the density, the permittivity and the bonds.", "properties": {}}, "caveats": ["The potential feels no long-range field, and it sets where the ions near the interface end up, and so the interface's dipole. Melting eight pairs again in r²SCAN moved their mean barriers by up to 0.7 eV, and the standard errors leave that out.", "A stack has a gap if r²SCAN gives it over 0.3 eV at its one k-point. The others are averaged in, and the mean is unsound if they are the majority.", "By our own rule, a cell is partly crystallised if its cations' strongest Bragg peak is over half a perfect crystal's. Glassy ones have 0.15 to 0.4 of it, and some lie between.", "The hybrid's gaps of these glasses can miss those of real films by about 2 eV either way. Silica's is 9.9 eV against a measured 8.9 (Afanas'ev and Stesmans, 2000)."], "against_photoemission": "This very pair wasn't compared. In the check's SiO₂ on Si, the insulator's conduction edge over the channel's valence edge is 0.11 eV below the median of 3 series of measurements (whose values span 0.2 eV), and the barrier for holes is 1.13 eV above the median of 5 series of measurements (whose values span 0.5 eV). Nitrogen moves the valence edge, and this design may miss by another amount.", "this_stack": {"electron_barrier_ev": 2.55, "hole_barrier_ev": 3.729, "r2scan_gap_at_one_k_point_ev": 0.493}, "mean_of_all_stacks": {"electron_barrier_ev": null, "hole_barrier_ev": null, "percent_with_a_gap": 30.0}, "partly_crystallised": false, "strongest_bragg_peak_of_the_cations": 0.201, "mean_atom_of_the_channel_faces": {"bonds_to_insulator_anions": 2.0, "bonds_to_insulator_cations": 0.125, "bonds_along_the_face": 0.125, "share_with_under_four_bonds": 0.0}, "largest_force_left_ev_angstrom": 0.09, "quench_ps": 13.8, "structure_from_learned_potential": {"lattice_angstrom": [[10.88, 0.0, 0.0], [0.0, 10.88, 0.0], [0.0, 0.0, 32.505]], "sites_fractional": [["Si", 0.9779, 0.96, 0.4329], ["Si", 0.2439, 0.3455, 0.4403], ["Si", 0.9349, 0.4338, 0.4122], ["Si", 0.2743, 0.781, 0.4174], ["Si", 0.4872, 0.9981, 0.4128], ["Si", 0.783, 0.271, 0.413], ["Si", 0.4786, 0.4706, 0.4084], ["Si", 0.7547, 0.7561, 0.4221], ["Si", 0.1208, 0.3625, 0.3794], ["Si", 0.3626, 0.1281, 0.3744], ["Si", 0.1121, 0.8714, 0.3795], ["Si", 0.3639, 0.6216, 0.3751], ["Si", 0.625, 0.3593, 0.3719], ["Si", 0.8821, 0.1051, 0.3814], ["Si", 0.6241, 0.8704, 0.3765], ["Si", 0.8613, 0.6128, 0.3785], ["Si", 0.9981, 0.2367, 0.3367], ["Si", 0.2409, 0.9951, 0.3358], ["Si", 0.9952, 0.7409, 0.3369], ["Si", 0.2388, 0.495, 0.3352], ["Si", 0.4923, 0.2406, 0.3327], ["Si", 0.7503, 0.9976, 0.3357], ["Si", 0.4963, 0.7466, 0.335], ["Si", 0.7434, 0.4961, 0.3332], ["Si", 0.125, 0.125, 0.2929], ["Si", 0.375, 0.375, 0.2929], ["Si", 0.125, 0.625, 0.2929], ["Si", 0.375, 0.875, 0.2929], ["Si", 0.625, 0.125, 0.2929], ["Si", 0.875, 0.375, 0.2929], ["Si", 0.625, 0.625, 0.2929], ["Si", 0.875, 0.875, 0.2929], ["Si", 0.0, 0.0, 0.251], ["Si", 0.25, 0.25, 0.251], ["Si", 0.0, 0.5, 0.251], ["Si", 0.25, 0.75, 0.251], ["Si", 0.5, 0.0, 0.251], ["Si", 0.75, 0.25, 0.251], ["Si", 0.5, 0.5, 0.251], ["Si", 0.75, 0.75, 0.251], ["Si", 0.125, 0.375, 0.2092], ["Si", 0.375, 0.125, 0.2092], ["Si", 0.125, 0.875, 0.2092], ["Si", 0.375, 0.625, 0.2092], ["Si", 0.625, 0.375, 0.2092], ["Si", 0.875, 0.125, 0.2092], ["Si", 0.625, 0.875, 0.2092], ["Si", 0.875, 0.625, 0.2092], ["Si", 0.0, 0.25, 0.1674], ["Si", 0.25, 0.0, 0.1674], ["Si", 0.0, 0.75, 0.1674], ["Si", 0.25, 0.5, 0.1674], ["Si", 0.5, 0.25, 0.1674], ["Si", 0.75, 0.0, 0.1674], ["Si", 0.5, 0.75, 0.1674], ["Si", 0.75, 0.5, 0.1674], ["Si", 0.125, 0.125, 0.1255], ["Si", 0.375, 0.375, 0.1255], ["Si", 0.125, 0.625, 0.1255], ["Si", 0.375, 0.875, 0.1255], ["Si", 0.625, 0.125, 0.1255], ["Si", 0.875, 0.375, 0.1255], ["Si", 0.625, 0.625, 0.1255], ["Si", 0.875, 0.875, 0.1255], ["Si", 0.9997, 0.0027, 0.0829], ["Si", 0.2527, 0.2501, 0.0824], ["Si", 0.0066, 0.499, 0.0808], ["Si", 0.2493, 0.7513, 0.0812], ["Si", 0.4978, 0.0044, 0.0831], ["Si", 0.7494, 0.2529, 0.0826], ["Si", 0.4987, 0.5026, 0.0839], ["Si", 0.7632, 0.7412, 0.0873], ["Si", 0.1386, 0.3788, 0.0374], ["Si", 0.3806, 0.1348, 0.0377], ["Si", 0.126, 0.8825, 0.0393], ["Si", 0.3788, 0.6261, 0.0396], ["Si", 0.6308, 0.3871, 0.0419], ["Si", 0.8812, 0.1362, 0.0404], ["Si", 0.6418, 0.8737, 0.0517], ["Si", 0.89, 0.6366, 0.0398], ["Si", 0.023, 0.2404, 0.9961], ["Si", 0.2253, 0.0309, 0.9982], ["Si", 0.9856, 0.7857, 0.9932], ["Si", 0.2873, 0.4824, 0.9929], ["Si", 0.4936, 0.2885, 0.9976], ["Si", 0.7748, 0.9793, 0.0075], ["Si", 0.5383, 0.7398, 0.0089], ["Si", 0.7372, 0.5371, 0.0028], ["O", 0.5044, 0.62, 0.5152], ["O", 0.5725, 0.1926, 0.7669], ["O", 0.6329, 0.6374, 0.9885], ["O", 0.452, 0.7155, 0.8978], ["N", 0.0363, 0.7482, 0.9441], ["Si", 0.2985, 0.157, 0.8505], ["O", 0.3328, 0.524, 0.745], ["O", 0.4676, 0.0778, 0.7209], ["N", 0.8215, 0.4142, 0.8827], ["O", 0.8274, 0.3146, 0.5386], ["O", 0.22, 0.9499, 0.6864], ["Si", 0.0702, 0.4811, 0.4918], ["N", 0.3546, 0.284, 0.876], ["Si", 0.8574, 0.1222, 0.6884], ["O", 0.9751, 0.5283, 0.6674], ["O", 0.7764, 0.6123, 0.7655], ["Si", 0.9598, 0.4869, 0.8576], ["N", 0.395, 0.8824, 0.4307], ["O", 0.9936, 0.2307, 0.588], ["Si", 0.9621, 0.8564, 0.8174], ["O", 0.6542, 0.5237, 0.8284], ["O", 0.4382, 0.8435, 0.5168], ["N", 0.4989, 0.7311, 0.5893], ["Si", 0.8673, 0.7108, 0.7456], ["Si", 0.0631, 0.649, 0.7921], ["N", 0.0185, 0.5135, 0.9061], ["Si", 0.5495, 0.8351, 0.6197], ["O", 0.9664, 0.0202, 0.6988], ["O", 0.965, 0.3067, 0.9539], ["O", 0.4424, 0.9165, 0.6445], ["O", 0.1971, 0.4661, 0.4661], ["O", 0.8767, 0.8874, 0.9862], ["O", 0.7035, 0.7068, 0.4676], ["Si", 0.5029, 0.7971, 0.8066], ["O", 0.1761, 0.5599, 0.7981], ["Si", 0.1053, 0.0418, 0.6778], ["O", 0.0911, 0.7912, 0.8028], ["Si", 0.736, 0.6756, 0.6652], ["O", 0.2274, 0.3354, 0.7958], ["O", 0.0912, 0.0838, 0.5244], ["O", 0.2761, 0.9598, 0.9565], ["Si", 0.2191, 0.4539, 0.7662], ["Si", 0.1689, 0.7487, 0.5857], ["O", 0.954, 0.9301, 0.4846], ["O", 0.3606, 0.7431, 0.6943], ["N", 0.1087, 0.4131, 0.7295], ["O", 0.0592, 0.6245, 0.5028], ["O", 0.6821, 0.6182, 0.8973], ["Si", 0.5824, 0.4512, 0.7016], ["Si", 0.4645, 0.072, 0.7727], ["O", 0.3494, 0.5379, 0.8558], ["Si", 0.8469, 0.2826, 0.8476], ["O", 0.4765, 0.3666, 0.8112], ["O", 0.0705, 0.9763, 0.8966], ["Si", 0.0705, 0.547, 0.7043], ["Si", 0.906, 0.426, 0.9314], ["N", 0.5398, 0.4083, 0.8927], ["O", 0.5535, 0.5522, 0.4407], ["N", 0.9837, 0.3563, 0.8302], ["Si", 0.1761, 0.101, 0.4833], ["O", 0.3662, 0.1245, 0.8047], ["O", 0.6945, 0.0232, 0.5166], ["N", 0.7425, 0.237, 0.4633], ["O", 0.9045, 0.1635, 0.8729], ["N", 0.2343, 0.7789, 0.4697], ["Si", 0.053, 0.2666, 0.7225], ["O", 0.0603, 0.391, 0.5312], ["O", 0.3676, 0.7651, 0.8253], ["Si", 0.4384, 0.2987, 0.9251], ["O", 0.8617, 0.8586, 0.4233], ["Si", 0.9522, 0.3507, 0.5626], ["Si", 0.317, 0.8547, 0.6632], ["Si", 0.591, 0.9296, 0.9465], ["Si", 0.0622, 0.8253, 0.8977], ["Si", 0.341, 0.5945, 0.7002], ["O", 0.8073, 0.488, 0.9613], ["O", 0.2345, 0.8096, 0.6244], ["O", 0.0728, 0.0387, 0.6282], ["Si", 0.097, 0.269, 0.8095], ["O", 0.4993, 0.0063, 0.9185], ["O", 0.6059, 0.7934, 0.8424], ["N", 0.0117, 0.6454, 0.7418], ["N", 0.0973, 0.8349, 0.5458], ["O", 0.2241, 0.2374, 0.4734], ["N", 0.1877, 0.7165, 0.8873], ["Si", 0.7433, 0.9858, 0.5609], ["O", 0.9148, 0.255, 0.7022], ["O", 0.3465, 0.1773, 0.9419], ["O", 0.5023, 0.8421, 0.9743], ["O", 0.2009, 0.5842, 0.682], ["N", 0.1421, 0.1627, 0.8439], ["O", 0.8422, 0.1156, 0.6383], ["N", 0.3928, 0.3886, 0.9706], ["Si", 0.6436, 0.5733, 0.7813], ["Si", 0.9539, 0.0984, 0.6055], ["Si", 0.6676, 0.4823, 0.8777], ["O", 0.7181, 0.1052, 0.7061], ["O", 0.2132, 0.558, 0.9567], ["O", 0.635, 0.7788, 0.656], ["Si", 0.164, 0.7266, 0.5123], ["O", 0.8188, 0.7433, 0.7006], ["O", 0.5521, 0.0662, 0.4537], ["Si", 0.3481, 0.887, 0.4811], ["O", 0.0629, 0.6568, 0.6033], ["O", 0.6837, 0.0205, 0.9701], ["N", 0.7285, 0.2776, 0.8178], ["O", 0.2991, 0.0225, 0.4923], ["O", 0.6, 0.2435, 0.5192], ["Si", 0.5994, 0.739, 0.8892], ["O", 0.388, 0.3684, 0.4299], ["O", 0.5468, 0.6874, 0.7751], ["O", 0.9596, 0.5995, 0.8255], ["O", 0.1166, 0.1286, 0.9831], ["O", 0.668, 0.8392, 0.9173], ["O", 0.5034, 0.9333, 0.7846], ["O", 0.9218, 0.4635, 0.5924], ["O", 0.5589, 0.2467, 0.9538], ["O", 0.9718, 0.002, 0.8211], ["N", 0.8958, 0.0009, 0.5666], ["Si", 0.7185, 0.3336, 0.5058], ["Si", 0.1206, 0.6231, 0.9254], ["Si", 0.023, 0.0753, 0.8617], ["N", 0.6111, 0.443, 0.7532], ["Si", 0.3565, 0.0408, 0.9243], ["O", 0.8239, 0.6597, 0.6248], ["Si", 0.0104, 0.9566, 0.5298], ["O", 0.6516, 0.9388, 0.5943], ["O", 0.8685, 0.8219, 0.7799], ["O", 0.5772, 0.3001, 0.6901], ["O", 0.0987, 0.0576, 0.4434], ["O", 0.6869, 0.539, 0.6795], ["Si", 0.4269, 0.4081, 0.856], ["Si", 0.6136, 0.5943, 0.4835], ["O", 0.3132, 0.031, 0.8767], ["Si", 0.949, 0.5798, 0.6212], ["Si", 0.3345, 0.6848, 0.867], ["Si", 0.4284, 0.7163, 0.5458], ["O", 0.9559, 0.4481, 0.4622], ["O", 0.457, 0.5157, 0.6825], ["O", 0.9475, 0.8061, 0.8649], ["O", 0.6951, 0.4777, 0.4995], ["Si", 0.6397, 0.1343, 0.486], ["N", 0.2692, 0.6821, 0.5497], ["O", 0.0459, 0.205, 0.7676], ["Si", 0.5872, 0.1714, 0.7151], ["Si", 0.6103, 0.3285, 0.7923], ["O", 0.1413, 0.1806, 0.693]]}, "structure_after_r2scan": {"lattice_angstrom": [[10.88, 0.0, 0.0], [0.0, 10.88, 0.0], [0.0, 0.0, 32.505]], "sites_fractional": [["Si", 0.9769, 0.9653, 0.4325], ["Si", 0.2366, 0.3548, 0.4406], ["Si", 0.9312, 0.4389, 0.4118], ["Si", 0.2762, 0.782, 0.4191], ["Si", 0.4919, 0.9943, 0.4152], ["Si", 0.7803, 0.2763, 0.4135], ["Si", 0.4763, 0.4714, 0.409], ["Si", 0.7549, 0.7585, 0.4221], ["Si", 0.1171, 0.3678, 0.3788], ["Si", 0.3745, 0.1171, 0.3722], ["Si", 0.1133, 0.8704, 0.3814], ["Si", 0.3638, 0.6243, 0.3767], ["Si", 0.6238, 0.3629, 0.3725], ["Si", 0.8781, 0.1086, 0.3825], ["Si", 0.6245, 0.8716, 0.3756], ["Si", 0.8613, 0.6168, 0.3776], ["Si", 0.997, 0.2364, 0.337], ["Si", 0.2375, 0.9936, 0.3362], ["Si", 0.9966, 0.7436, 0.3368], ["Si", 0.2404, 0.4971, 0.3356], ["Si", 0.495, 0.2442, 0.3328], ["Si", 0.7509, 0.9998, 0.3358], ["Si", 0.4955, 0.7468, 0.3352], ["Si", 0.7432, 0.4969, 0.3331], ["Si", 0.125, 0.125, 0.2929], ["Si", 0.375, 0.375, 0.2929], ["Si", 0.125, 0.625, 0.2929], ["Si", 0.375, 0.875, 0.2929], ["Si", 0.625, 0.125, 0.2929], ["Si", 0.875, 0.375, 0.2929], ["Si", 0.625, 0.625, 0.2929], ["Si", 0.875, 0.875, 0.2929], ["Si", 0.0, 0.0, 0.251], ["Si", 0.25, 0.25, 0.251], ["Si", 0.0, 0.5, 0.251], ["Si", 0.25, 0.75, 0.251], ["Si", 0.5, 0.0, 0.251], ["Si", 0.75, 0.25, 0.251], ["Si", 0.5, 0.5, 0.251], ["Si", 0.75, 0.75, 0.251], ["Si", 0.125, 0.375, 0.2092], ["Si", 0.375, 0.125, 0.2092], ["Si", 0.125, 0.875, 0.2092], ["Si", 0.375, 0.625, 0.2092], ["Si", 0.625, 0.375, 0.2092], ["Si", 0.875, 0.125, 0.2092], ["Si", 0.625, 0.875, 0.2092], ["Si", 0.875, 0.625, 0.2092], ["Si", 0.0, 0.25, 0.1674], ["Si", 0.25, 0.0, 0.1674], ["Si", 0.0, 0.75, 0.1674], ["Si", 0.25, 0.5, 0.1674], ["Si", 0.5, 0.25, 0.1674], ["Si", 0.75, 0.0, 0.1674], ["Si", 0.5, 0.75, 0.1674], ["Si", 0.75, 0.5, 0.1674], ["Si", 0.125, 0.125, 0.1255], ["Si", 0.375, 0.375, 0.1255], ["Si", 0.125, 0.625, 0.1255], ["Si", 0.375, 0.875, 0.1255], ["Si", 0.625, 0.125, 0.1255], ["Si", 0.875, 0.375, 0.1255], ["Si", 0.625, 0.625, 0.1255], ["Si", 0.875, 0.875, 0.1255], ["Si", 0.9992, 0.0026, 0.0832], ["Si", 0.2526, 0.2496, 0.0825], ["Si", 0.0061, 0.4988, 0.0814], ["Si", 0.2491, 0.751, 0.0818], ["Si", 0.4971, 0.0044, 0.0836], ["Si", 0.7492, 0.2527, 0.0833], ["Si", 0.4986, 0.5025, 0.0841], ["Si", 0.7631, 0.7413, 0.0875], ["Si", 0.1368, 0.3789, 0.0381], ["Si", 0.3805, 0.1336, 0.0377], ["Si", 0.1254, 0.8812, 0.0398], ["Si", 0.3776, 0.6264, 0.0401], ["Si", 0.6304, 0.3855, 0.0423], ["Si", 0.8783, 0.1353, 0.0409], ["Si", 0.6397, 0.8735, 0.0526], ["Si", 0.8901, 0.6354, 0.0401], ["Si", 0.0208, 0.2403, 0.9977], ["Si", 0.223, 0.0314, 0.9994], ["Si", 0.984, 0.7863, 0.9943], ["Si", 0.2844, 0.483, 0.9944], ["Si", 0.4921, 0.2882, 0.9985], ["Si", 0.7721, 0.9778, 0.0084], ["Si", 0.5377, 0.7391, 0.01], ["Si", 0.7364, 0.5363, 0.0041], ["O", 0.4971, 0.6355, 0.513], ["O", 0.5742, 0.1918, 0.7668], ["O", 0.6324, 0.6368, 0.9898], ["O", 0.4507, 0.7142, 0.8975], ["N", 0.037, 0.75, 0.9451], ["Si", 0.298, 0.1568, 0.8504], ["O", 0.3284, 0.5311, 0.7459], ["O", 0.4654, 0.0807, 0.7207], ["N", 0.8197, 0.4135, 0.8836], ["O", 0.8211, 0.318, 0.5402], ["O", 0.2178, 0.9539, 0.6863], ["Si", 0.063, 0.4906, 0.4913], ["N", 0.3558, 0.2829, 0.876], ["Si", 0.856, 0.1262, 0.6875], ["O", 0.9712, 0.5331, 0.6679], ["O", 0.7745, 0.6146, 0.7668], ["Si", 0.9584, 0.4878, 0.8586], ["N", 0.3982, 0.8817, 0.4335], ["O", 0.9937, 0.2378, 0.5876], ["Si", 0.9616, 0.8574, 0.8179], ["O", 0.6507, 0.5238, 0.8288], ["O", 0.4253, 0.8573, 0.5212], ["N", 0.4934, 0.731, 0.5902], ["Si", 0.8643, 0.7128, 0.746], ["Si", 0.0591, 0.6488, 0.7929], ["N", 0.0155, 0.5143, 0.9074], ["Si", 0.5461, 0.8374, 0.6195], ["O", 0.9646, 0.024, 0.698], ["O", 0.9628, 0.3066, 0.9554], ["O", 0.44, 0.92, 0.6445], ["O", 0.1906, 0.4774, 0.4657], ["O", 0.8743, 0.8868, 0.9872], ["O", 0.7007, 0.7093, 0.467], ["Si", 0.5006, 0.798, 0.8063], ["O", 0.1708, 0.5586, 0.7992], ["Si", 0.104, 0.0466, 0.6772], ["O", 0.0896, 0.7905, 0.8037], ["Si", 0.7312, 0.6795, 0.6657], ["O", 0.227, 0.3372, 0.7959], ["O", 0.0909, 0.0892, 0.5246], ["O", 0.272, 0.9615, 0.9572], ["Si", 0.2165, 0.4563, 0.7665], ["Si", 0.1643, 0.7531, 0.5861], ["O", 0.9541, 0.9355, 0.4845], ["O", 0.3575, 0.7473, 0.6947], ["N", 0.106, 0.4158, 0.7299], ["O", 0.0517, 0.6333, 0.5031], ["O", 0.6817, 0.6197, 0.8972], ["Si", 0.5797, 0.4536, 0.702], ["Si", 0.4638, 0.0729, 0.7723], ["O", 0.3483, 0.537, 0.8556], ["Si", 0.847, 0.283, 0.8481], ["O", 0.4768, 0.3636, 0.8115], ["O", 0.0696, 0.9774, 0.8971], ["Si", 0.0674, 0.5498, 0.7046], ["Si", 0.9038, 0.4252, 0.9323], ["N", 0.5379, 0.4093, 0.8933], ["O", 0.5566, 0.5411, 0.4429], ["N", 0.9832, 0.3579, 0.8311], ["Si", 0.1718, 0.1102, 0.4828], ["O", 0.3663, 0.1245, 0.8047], ["O", 0.692, 0.0324, 0.5181], ["N", 0.739, 0.247, 0.4645], ["O", 0.9046, 0.1641, 0.8733], ["N", 0.2301, 0.7869, 0.4709], ["Si", 0.0506, 0.2693, 0.7229], ["O", 0.0531, 0.4009, 0.5308], ["O", 0.3658, 0.7658, 0.8253], ["Si", 0.4351, 0.2998, 0.9259], ["O", 0.8608, 0.8604, 0.4247], ["Si", 0.9476, 0.3568, 0.5625], ["Si", 0.3147, 0.8584, 0.6629], ["Si", 0.5864, 0.9293, 0.9472], ["Si", 0.0616, 0.826, 0.8983], ["Si", 0.338, 0.5988, 0.7006], ["O", 0.8045, 0.486, 0.9622], ["O", 0.231, 0.8122, 0.625], ["O", 0.073, 0.047, 0.6278], ["Si", 0.0965, 0.2712, 0.8097], ["O", 0.4948, 0.0083, 0.9202], ["O", 0.6038, 0.7945, 0.8422], ["N", 0.0081, 0.6464, 0.7426], ["N", 0.0946, 0.8413, 0.5468], ["O", 0.2153, 0.249, 0.4745], ["N", 0.1871, 0.7156, 0.888], ["Si", 0.7415, 0.9907, 0.5617], ["O", 0.9122, 0.2581, 0.7028], ["O", 0.3406, 0.1795, 0.942], ["O", 0.4995, 0.8395, 0.9749], ["O", 0.1981, 0.5872, 0.6827], ["N", 0.1416, 0.1644, 0.844], ["O", 0.8416, 0.1234, 0.6375], ["N", 0.391, 0.3893, 0.9723], ["Si", 0.6417, 0.5742, 0.7817], ["Si", 0.9538, 0.1054, 0.6048], ["Si", 0.6658, 0.483, 0.8781], ["O", 0.7165, 0.1077, 0.7052], ["O", 0.2091, 0.558, 0.9583], ["O", 0.6297, 0.7819, 0.6567], ["Si", 0.1591, 0.7325, 0.5128], ["O", 0.8134, 0.7463, 0.7014], ["O", 0.5541, 0.0689, 0.4546], ["Si", 0.3431, 0.8951, 0.4827], ["O", 0.0576, 0.6632, 0.6044], ["O", 0.6795, 0.0186, 0.9714], ["N", 0.7278, 0.2781, 0.8187], ["O", 0.2972, 0.0339, 0.4899], ["O", 0.5946, 0.2497, 0.5197], ["Si", 0.5976, 0.7396, 0.8889], ["O", 0.3819, 0.3716, 0.4304], ["O", 0.5441, 0.6874, 0.7752], ["O", 0.9562, 0.6009, 0.8268], ["O", 0.1143, 0.1287, 0.9845], ["O", 0.6631, 0.8405, 0.9174], ["O", 0.5021, 0.9338, 0.7842], ["O", 0.9182, 0.4669, 0.5935], ["O", 0.5551, 0.246, 0.9544], ["O", 0.9728, 0.0027, 0.8215], ["N", 0.8948, 0.0066, 0.5669], ["Si", 0.7129, 0.3412, 0.5073], ["Si", 0.1192, 0.6237, 0.9263], ["Si", 0.0232, 0.0762, 0.862], ["N", 0.6102, 0.4437, 0.7537], ["Si", 0.3521, 0.0429, 0.9248], ["O", 0.8195, 0.6637, 0.6256], ["Si", 0.0096, 0.9628, 0.5296], ["O", 0.6491, 0.9393, 0.5945], ["O", 0.8678, 0.8233, 0.7806], ["O", 0.5748, 0.3029, 0.6904], ["O", 0.0931, 0.0688, 0.4433], ["O", 0.683, 0.5433, 0.6807], ["Si", 0.4268, 0.4074, 0.856], ["Si", 0.61, 0.5987, 0.4842], ["O", 0.311, 0.0317, 0.8771], ["Si", 0.9446, 0.5843, 0.6217], ["Si", 0.3329, 0.6841, 0.8668], ["Si", 0.4218, 0.723, 0.5467], ["O", 0.9486, 0.4559, 0.4619], ["O", 0.4533, 0.5177, 0.6838], ["O", 0.9466, 0.8078, 0.8656], ["O", 0.6901, 0.4868, 0.5047], ["Si", 0.6385, 0.1418, 0.4868], ["N", 0.2633, 0.6855, 0.5504], ["O", 0.0436, 0.2078, 0.7681], ["Si", 0.5856, 0.1733, 0.7145], ["Si", 0.6107, 0.3286, 0.7924], ["O", 0.1402, 0.1838, 0.6939]]}, "definitions": "The barrier for holes is the channel's valence edge less the insulator's, and that for electrons is the insulator's conduction edge less the channel's. By our own rule, the glass's valence edge passes over one filled level for every 20 anions, which in oxides usually puts it 0.2 to 0.7 eV under the highest, and with nitrogen can put it further. Its conduction edge passes over up to as many empty levels that are spread over fewer than ten atoms.", "notes_on_the_results": {"why_null": "Most of this design's stacks have no gap, so charge can cross their interfaces and pin the line-up. The mean barriers are left null, as are those of each stack with no gap."}, "run_times": ["r²SCAN and HSE06 on the channel's crystal in our DFT code (8 atoms): 26 s on 16 vCPUs (Intel Xeon).", "melt, quench and vibrations of the glass with PET-MAD, 6 runs (121 atoms): 1,526 to 1,768 s each on 4 vCPUs (Intel Xeon).", "r²SCAN relaxation of the glass in our DFT code, 6 runs (121 atoms): 119 to 493 s each on 16 vCPUs (AMD EPYC, Intel Xeon).", "levels of the glass in our DFT code, once with HSE06 and twice with dielectric-dependent PBE0, 6 runs (121 atoms): 172 to 542 s each on 16 vCPUs (AMD EPYC, Intel Xeon).", "melt and quench of the insulator on the channel with PET-MAD, 10 runs (235 atoms): 713 to 1,430 s each on 16 vCPUs (AMD EPYC, Intel Xeon).", "r²SCAN relaxation of the stack in our DFT code, 10 runs (235 atoms): 119 to 239 s each on 16 vCPUs (AMD EPYC, Intel Xeon)."]}